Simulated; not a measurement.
{"formula": "Au8Al", "space_group": "I4/mmm", "property": "optical response and colour of a metal", "method": {"name": "r²SCAN", "program": "dft", "known_error": "In our tests on 21 metals, its reflectance near 633 nm missed the measured one by 4 percentage points in the median, but by 19 to 28 in copper, TiN and AuAl₂, and in an earlier test by 38 in VN."}, "notes": ["The spectrum is that of independent particles, without local fields or spin–orbit coupling. The free electrons' damping isn't calculated, but taken as 0.1 eV. The transitions between bands are smeared by 0.1 eV, and their lifetimes, which would smooth peaks and dips, are left out.", "A reflectance is a flat surface's at normal incidence, and the colour is that of its mirror reflection in daylight. They and ε are means over polarisations. The film is free-standing and has that mean ε, and the sunlight is AM1.5G. The sphere is far smaller than the wavelength, and a value for a range is a mean over photon energy.", "r²SCAN puts the filled d bands of Au too high, so any transitions from them begin too low, in a true metal by some tenths of an eV.", "The lowest plasmon is taken as the first energy at which ε₁ rises through zero with an ε₂ under 2, or under 5 if that zero is sharp."], "caution": "The crystal's structure or ground state is in some doubt; see the notes after the results.", "values": {"unscreened_plasma_energy_of_free_electrons_eV": 7.31, "least_unscreened_plasma_energy_over_polarisations_eV": 7.16, "polarisation_of_plasmon_and_onset": "none, as they are those of the mean ε", "lowest_plasmon_eV": null, "interband_onset_eV": null, "reflectance_percent": {"450 nm": 48, "550 nm": 60, "633 nm": 85, "650 nm": 86}, "permittivity_at_633_nm": {"ε1": -13, "ε2": 4.4}, "interband_ε2": {"0.5 eV": 118, "0.75 eV": 38, "1 eV": 15, "1.25 eV": 8.3, "1.5 eV": 5.8, "2 eV": 3.6, "3 eV": 7.6, "5 eV": 4.7}, "plasmonic_quality_−ε1/ε2_at_633_nm": 2.9, "colour_CIELAB": {"L*": 84, "a*": 13, "b*": 16, "C*": 21}, "sunlight_absorbed_by_an_opaque_piece_percent": 21, "daylight_through_a_10_nm_film_percent": 52, "width_of_hyperbolic_range_eV": 0.0, "absorption_of_a_small_sphere_in_water_um2_per_um3": {"400 to 700 nm": 30, "700 to 1350 nm": 1.4}, "mean_interband_ε2_from_800_to_2500_nm": 28}, "structure": {"cell": {"a": 8.749, "c": 4.047}, "sites": [["Au", "8h", 0.3389, 0.3389, 0], ["Au", "8i", 0.3288, 0, 0], ["Al", "2a", 0, 0, 0]], "relaxed_in": "r²SCAN", "starting_structure": "a calculated one from the Alexandria database"}, "ground_state": {"method": "r²SCAN", "program": "dft", "energy_above_hull_meV_per_atom": 28, "magnetic_order": "none"}, "notes_on_the_results": {"notes": ["The free electrons' plasma energy is 7.31 eV (7.2 across c and 7.6 along c). The mean ε₁ first rises through zero at 5.09 eV, but with an ε₂ of 4.6 that is too damped to count as a plasmon. With such a loss a zero counts only if its width is under a fifth of its energy, and this one's width is 4.43 eV. The mean ε has no plasmon up to 23 eV.", "Up to 8 eV, the mean ε₂ of the transitions between bands has a local peak of 8.0 at 3.3 eV. It is already over 1 at 0.3 eV, the lowest energy that is looked at, so no onset is given.", "Between 0.5 and 5 eV, a small sphere of it in water absorbs with its most prominent peak at 2.27 eV, where its cross-section for each volume is 41 μm² per μm³ and ε is −5.3 + 5.3i for the polarisation that absorbs most. By 5 eV that cross-section has risen further, to 75. The sphere's plasmon needs ε₁ near −3.5 and a small ε₂.", "The remaining notes are on the crystal's structure and ground state.", "The crystal's relaxation moved far from the starting structure."]}, "run_times": {"this_property": ["r²SCAN single point with independent-particle optics (9 atoms, 375 k-points, 128 bands, k·p interpolation between the k-points): 74 s on 4 vCPUs (AMD EPYC)."]}}